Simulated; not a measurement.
{"formula": "Y2RuRh3Si4", "space_group": "P-4m2", "property": "relaxed structure and formation energy", "method": {"name": "r²SCAN", "program": "dft", "known_error": "On alloys and other crystals with few anions or none in our tests, it missed measured formation enthalpies by 0.05 eV per atom and volumes by 1.5% on average. Its competing phases and elements may have used one too. Put on one zero, their energies agreed within 0.13 meV per atom in nine of ten, but about one magnetic run in fifty ended in another state."}, "notes": ["A learned potential took the relaxation's first steps, and DFT finished it. No distortion of lower symmetry was looked for, except any that an order of spins or orbitals brings, so the crystal may be unstable against one.", "The hull is built from a list of measured and predicted phases of these elements, in the same method. Most of those were relaxed by a learned potential and then loosely by DFT, which in a few left the potential's cell as it was.", "In our tests the cohesive energies of 22 transition metals missed by 0.4 eV per atom on average, and a compound carries its elements' errors in proportion.", "The states at the Fermi level are averaged over about 0.1 eV.", "A label such as Rh1 counts that element's sites, in the structure's order.", "Our list of phases has no other structure of this formula, so none was compared."], "values": {"formation_energy_eV_per_atom": -1.149, "energy_above_hull_meV_per_atom": 2, "cohesive_energy_eV_per_atom": 6.1, "band_gap_eV": 0.0, "states_at_fermi_level_per_eV_per_atom": 0.37, "unenhanced_sommerfeld_coefficient_mJ_per_K2_per_mol_of_atoms": 0.87, "density_g_per_cm3": 7.11, "volume_Å3_per_atom": 16.34, "magnetic_order": "none", "dimensions_of_bonding": 3, "is_polar": false, "nearest_neighbours_Å": {"Rh–Si": 2.36, "Ru–Si": 2.36, "Y–Si": 3.13}, "neighbours": {"Y": "8 Si (4 at 3.13 and 4 at 3.14 Å), 2 Ru at 3.17 Å and 6 Rh (2 at 3.17 and 4 at 3.22 Å) [1 more Si at 3.63 Å]", "Ru": "4 Si at 2.36 Å, 4 Rh at 2.88 Å and 4 Y at 3.17 Å", "Rh1": "4 Si at 2.36 Å, 4 Ru at 2.88 Å and 4 Y at 3.17 Å", "Rh2 and Rh3": "4 Si at 2.39 Å, 4 Rh at 2.88 Å and 4 Y at 3.22 Å", "Si1": "4 Rh at 2.39 Å, 1 Si at 2.47 Å and 4 Y at 3.14 Å [1 more Y at 3.75 Å]", "Si2": "2 Ru at 2.36 Å, 2 Rh at 2.36 Å, 1 Si at 2.47 Å and 4 Y at 3.13 Å [1 more Y at 3.63 Å]"}, "lowest_mixture_of_other_formulas": [{"formula": "YRh2Si2", "space_group": "I4/mmm", "share_of_atoms": 0.5, "formation_energy_eV_per_atom": -1.194, "structure_is_from": "the Materials Project"}, {"formula": "YRuRhSi2", "space_group": "I-4m2", "share_of_atoms": 0.5, "formation_energy_eV_per_atom": -1.107, "structure_is_by_analogy": true}], "energy_above_that_mixture_meV_per_atom": 2}, "structure": {"cell": {"a": 4.074, "c": 9.846}, "sites": [["Y", "2g", 0, 0.5, 0.2462], ["Ru", "1a", 0, 0, 0], ["Rh", "1b", 0.5, 0.5, 0], ["Rh", "1c", 0.5, 0.5, 0.5], ["Rh", "1d", 0, 0, 0.5], ["Si", "2g", 0, 0.5, 0.6268], ["Si", "2g", 0, 0.5, 0.878]], "relaxed_in": "r²SCAN", "before_relaxation": {"source": "a guess, made by putting other elements into another crystal's structure, and relaxing or resizing it with learned potentials", "space_group": "P-4m2", "cell": {"a": 4.073, "c": 9.842}, "sites": [["Y", "2g", 0, 0.5, 0.247], ["Ru", "1a", 0, 0, 0], ["Rh", "1b", 0.5, 0.5, 0], ["Rh", "1c", 0.5, 0.5, 0.5], ["Rh", "1d", 0, 0, 0.5], ["Si", "2g", 0, 0.5, 0.6264], ["Si", "2g", 0, 0.5, 0.8772]]}}, "notes_on_the_results": {"notes": ["The formation energy is relative to hcp Y (ferromagnetic in r²SCAN, unlike the real metal; the moments lower it by about 40 meV per atom), hcp Ru, fcc Rh and diamond Si.", "The relaxed crystal is itself among the listed phases, one built by analogy with a form of Nd₂RuRh₃Si₄.", "No lower state came from starting with parallel or opposed spins."]}, "run_times": {"relaxation_and_ground_state": ["The learned potential PET-MAD, first guess at the structure, which DFT may not use (10 atoms): 10 s on 4 vCPUs (AMD EPYC).", "r²SCAN single point, 10 runs: from 8 s (10 atoms, 196 k-points, light settings) to 45 s (20 atoms, 98 k-points, spin-polarised, light settings) on 4 vCPUs (AMD EPYC), summing to 3.0 min.", "r²SCAN single point, 2 runs (20 atoms, spin-polarised, light settings): 22 s (108 k-points) and 28 s (128 k-points) on 16 vCPUs (AMD EPYC).", "r²SCAN relaxation (10 atoms, 256 k-points, 4 steps): 11 s on 16 vCPUs (AMD EPYC).", "r²SCAN single point with band energies (10 atoms, 256 k-points, bands at 148 k-points): 15 s on 16 vCPUs (AMD EPYC).", "Together these used 33 vCPU-minutes."]}}